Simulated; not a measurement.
{"formula": "Cs3AlP2", "space_group": "P2_1/c", "property": "effective masses", "method": {"name": "r²SCAN+rVV10 without spin–orbit coupling or phonons, as the bare bands' conductivity masses, averaged over each edge's carriers at 300 K", "program": "The DFT code and BoltzTraP2 26.3.1", "known_error": "We have no test on bands as narrow as its holes', whose masses depend strongly on the functional, and whose real carriers often hop as small polarons, while in our tests the electrons' masses of 12 semiconductors were 8% off HSE06's."}, "notes": ["A carrier's mass is the harmonic mean over directions.", "The distance to the next band is the least at one k-point, among the states within 0.1 eV of the edge.", "A density-of-states mass gives the effective density of states at 300 K, and can lie under the conductivity mass where a band isn't parabolic.", "Values are capped at 50 mₑ. A heavier mass is only rough, and the interpolation's noise can make it far too light.", "Coordinates of k are in the reciprocal axes of the conventional cell.", "The remaining notes are on the crystal's structure and ground state.", "The gap in r²SCAN+rVV10 is typically 20 to 30% too narrow, by our tests."], "caution": "Some of these results are doubtful; see the notes after them.", "structure": {"cell": {"a": 11.157, "b": 8.613, "c": 18.896, "beta": 99.35}, "sites": [["Cs", "4e", 0.0827, 0.0531, 0.2463], ["Cs", "4e", 0.1522, 0.5184, 0.968], ["Cs", "4e", 0.2659, 0.0808, 0.922], ["Cs", "4e", 0.2901, 0.1224, 0.6623], ["Cs", "4e", 0.3593, 0.737, 0.2887], ["Cs", "4e", 0.3783, 0.5639, 0.6134], ["Al", "4e", 0.0445, 0.6131, 0.5539], ["Al", "4e", 0.4647, 0.0528, 0.4274], ["P", "4e", 0.0511, 0.1576, 0.0639], ["P", "4e", 0.1063, 0.7102, 0.1391], ["P", "4e", 0.404, 0.1373, 0.3139], ["P", "4e", 0.4929, 0.7048, 0.9687]], "relaxed_in": "r²SCAN+rVV10", "starting_structure": "a measured one from the Crystallography Open Database"}, "values": {"electron_mass_mₑ": 0.41, "electron_masses_by_direction_mₑ": {"along b": 0.35, "normal to the ab plane": 0.4, "along a": 0.52}, "electron_density_of_states_mass_mₑ": 0.39, "effective_density_of_conduction_states_at_300_K_per_cm3": 6.2e+18, "conduction_bottom_at": "Γ", "distance_to_the_next_conduction_band_eV": 0.25, "hole_mass_mₑ": 10, "hole_masses_by_direction_mₑ": {"along c": 5.5, "along b": 10, "normal to the bc plane": "over 50"}, "hole_density_of_states_mass_mₑ": 7.1, "effective_density_of_valence_states_at_300_K_per_cm3": 4.7e+20, "valence_top_at": "zone-boundary point k = (0.5, 0, 0)", "distance_to_the_next_valence_band_eV": 0.0}, "ground_state": {"method": "r²SCAN+rVV10", "program": "dft", "energy_above_hull_meV_per_atom": 1, "magnetic_order": "none"}, "notes_on_the_results": {"notes": ["Holes, whose edge lies at the zone-boundary point k = (0.5, 0, 0): 5.50 mₑ along c, 10.1 along b and 120 normal to the bc plane, with a harmonic mean of 10.3. Their density-of-states mass, with all bands and valleys, is 7.09 mₑ. At the edge's own wavevector, the next band lies 0.11 eV lower. Among the states within 0.1 eV of the edge, that vertical distance falls to zero.", "A check of the slopes at some points suggests that the interpolation makes the holes about 9% too heavy.", "The remaining notes are on the crystal's structure and ground state.", "Learned potentials relaxed some other structures of this formula and put them higher, and DFT didn't calculate them, so one may still be lower."]}, "run_times": {"this_property": ["r²SCAN+rVV10 single point with band energies, 7 runs (48 atoms, 9 k-points): from 11 s (bands at 1 k-point) to 3.6 min (bands at 320 k-points) on 16 vCPUs (AMD EPYC), summing to 12 min.", "BoltzTraP2, band interpolation and Boltzmann transport (48 atoms, 13 bands, 391 irreducible k-points): 7 s on 4 vCPUs (AMD EPYC).", "Together these used 3.1 vCPU-hours."]}}